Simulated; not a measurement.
{"formula": "CaSnSiO5", "space_group": "C2/c", "property": "relaxed structure and ground state", "method": {"name": "BEEF-vdW", "program": "VASP 6.6.1", "in_general": "The crystal is relaxed with density functional theory in VASP, a plane-wave PAW code, using BEEF-vdW, a nonlocal van der Waals functional that was trained on molecules, solids and surfaces, with spin. DFT starts from a learned potential's guess (PET-MAD or PET-OMat) where that lies near the starting structure, and from the starting structure too where the guess goes far. A few collinear magnetic orders are tried wherever a moment survives, and the relaxation keeps the starting symmetry unless such an order lowers it. All this is at 0 K, for perfectly ordered crystals, without zero-point energy, spin–orbit coupling or a Hubbard U. VASP gives the energies, forces and stresses, and our own optimiser moves the atoms and the cell, with the stress corrected for the finite cutoff."}, "values": {"volume_Å3_per_atom": 12.74, "density_g_per_cm3": 4.35, "formation_energy_eV_per_atom": -2.522, "band_gap_eV": 3.32, "least_direct_gap_eV": 3.35, "magnetic_order": "none"}, "structure": {"cell": {"a": 6.806, "b": 9.004, "c": 7.265, "beta": 113.65}, "sites": [["Ca", "4e", 0, 0.3369, 0.25], ["Sn", "4a", 0, 0, 0], ["Si", "4e", 0, 0.6807, 0.25], ["O", "4e", 0, 0.0884, 0.25], ["O", "8f", 0.1083, 0.2144, 0.6283], ["O", "8f", 0.174, 0.4343, 0.9108]], "relaxed_in": "BEEF-vdW", "starting_structure": "a measured one from the Crystallography Open Database", "before_relaxation": {"space_group": "C2/c", "cell": {"a": 6.668, "b": 8.89, "c": 7.152, "beta": 113.36}, "sites": [["Ca", "4e", 0, 0.3372, 0.25], ["Sn", "4a", 0, 0, 0], ["Si", "4e", 0, 0.6815, 0.25], ["O", "4e", 0, 0.087, 0.25], ["O", "8f", 0.112, 0.2116, 0.63], ["O", "8f", 0.176, 0.4321, 0.9147]]}}, "measured": ["Measured at an unlisted temperature: a = 6.668 Å, b = 8.890 Å, c = 7.152 Å and β = 113.36° (Rath et al., American Mineralogist 88, 293, 2003; COD 9002892). The relaxed volume is 4.8% larger. In the measured cell, the relaxed fractional coordinates put every atom within 0.04 Å of its measured place."], "notes_on_the_results": {"notes": ["Relaxed CaSnSiO₅: space group C2/c, 16 atoms in the primitive cell, 12.74 Å³ per atom, 4.35 g/cm³", "Neighbours: Ca has 7 O at 2.24 to 2.77 Å [2 more O at 3.25 Å]. Sn has 6 O (2 at 1.98, 2 at 2.13 and 2 at 2.14 Å) [SnO₆ octahedron, angles 85 to 95°]. Si has 4 O (2 at 1.65 and 2 at 1.66 Å) [SiO₄ tetrahedron, angles 102 to 113°]. O1 has 2 Sn at 1.98 Å (133° apart) and 1 Ca at 2.24 Å. O2 has 1 Si at 1.66 Å, 1 Sn at 2.14 Å (Si–O–Sn 127°) and 2 Ca at 2.49 and 2.77 Å. O3 has 1 Si at 1.65 Å, 1 Sn at 2.13 Å (Si–O–Sn 139°) and 1 Ca at 2.43 Å. The shortest Ca–Si distance is 3.10 Å, Sn–Si 3.40 Å, Ca–Sn 3.48 Å and Sn–Sn 3.63 Å.", "Formation energy: −2.522 eV per atom, from fcc Ca (space group Fm-3m), grey Sn (space group Fd-3m), Si (space group Fd-3m) and O₂ molecules.", "Magnetism: no moments survive from a start with parallel spins.", "Band gap (BEEF-vdW): 3.32 eV, indirect, from the zone-boundary point k = (0.5, 0.5, 0) to Γ. The least direct gap is 3.35 eV, at Γ. Here k is in the reciprocal axes of the conventional cell."]}, "run_times": {"this_calculation": ["VASP, BEEF-vdW single point, 2 runs (16 atoms): 39 s (24 k-points, spin-polarised, light settings) and 1.7 min (96 k-points) on 32 vCPUs (AMD EPYC).", "The learned potential PET-OMat, finite-difference Hessian to precondition DFT's relaxation (16 atoms): 13 s on 4 vCPUs (AMD EPYC).", "VASP, BEEF-vdW relaxation (16 atoms, 24 k-points, 3 steps): 1.8 min on 32 vCPUs (AMD EPYC).", "VASP, BEEF-vdW single point with band energies (16 atoms, 48 k-points, bands at 144 k-points): 4.0 min on 32 vCPUs (AMD EPYC).", "Together these used 4.3 vCPU-hours."]}}